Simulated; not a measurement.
{"formula": "FrLiCdPo2", "space_group": "I-4m2", "property": "refractive index and optical absorption", "method": {"name": "r²SCAN with spin–orbit coupling, by independent particles, with the shift that would give HSE06's gap without the coupling, and without excitons, local fields or phonons", "program": "dft", "known_error": "In our tests it missed 15 measured gaps of compounds of Tl, Pb or Bi by 0.4 eV on average, mostly too low, and eight refractive indices were 4% too high."}, "notes": ["Each transition is smeared by 0.1 eV, which limits how well an onset is placed.", "The remaining notes are on the crystal's structure and ground state.", "Nearly all the compounds of Fr and Po from which the hull is built are copies of like elements' compounds, so a missing competing phase is likelier than usual.", "The ground state's two gaps alone don't show whether spin–orbit coupling has inverted the bands.", "Without spin–orbit coupling, the gap in r²SCAN+rVV10 of a compound of Pb, Bi or Po can be far wider than the real one, as it is in PbTe and Bi₂Te₃.", "With spin–orbit coupling a gap in r²SCAN+rVV10 is usually too narrow, unless the bands are inverted, so it needn't be nearer the real one than the gap without."], "structure": {"cell": {"a": 4.752, "c": 16.031}, "sites": [["Fr", "2a", 0, 0, 0], ["Li", "2c", 0, 0.5, 0.25], ["Cd", "2d", 0, 0.5, 0.75], ["Po", "4e", 0, 0, 0.3584]], "relaxed_in": "r²SCAN+rVV10", "starting_structure": "a guess, made by putting other elements into another crystal's structure, with its cell estimated from like compounds, by learned potentials and a fit to DFT's volumes"}, "values": {"refractive_index_at_long_wavelengths": 2.82, "electronic_permittivity": 7.95, "refractive_index_at_589_nm": 3.11, "refractive_index_at_589_nm_by_polarisation": {"across c": 3.2, "along c": 2.93}, "birefringence_at_long_wavelengths": 0.038, "birefringence_at_589_nm": 0.273, "abbe_number": null, "onset_of_direct_absorption_at_1_per_μm_eV": 0.72, "onset_above_band_gap_eV": 0.12, "onset_of_direct_absorption_at_10_per_μm_eV": 2.02, "direct_absorption_at_589_nm_per_μm": 13, "efficiency_of_an_ideal_solar_cell_0.5_μm_thick_by_direct_absorption_percent": 18.0}, "ground_state": {"method": "r²SCAN+rVV10", "program": "dft", "energy_above_hull_meV_per_atom": 0, "magnetic_order": "none"}, "notes_on_the_results": {"notes": ["Every transition is moved up by 0.18 eV, which without the coupling would make the least direct gap 1.31 eV, as in HSE06. The coupling narrows r²SCAN's least direct gap by 0.71 eV, to 0.43 eV, which the shift makes 0.61 eV. It narrows r²SCAN's band gap by 0.71 eV, and the same change turns the 1.31 eV in HSE06 into 0.61 eV.", "The polarisations' onsets lie close together: their spread, from where one reaches 1 per μm to where all do, is 0.02 eV.", "Up to 8 eV, the mean ε₂, smoothed by 0.1 eV, has a peak of 9.0 at 4.1 eV.", "Light of 589 nm lies above the direct gap, so the index there is the real part of a complex one, which we haven't tested and which can change fast with the wavelength. The mean index doesn't rise from 656 nm to 486, where it is 3.02 and 2.93, so it has no Abbe number.", "Sunlight (AM1.5G) offers 62.0 mA/cm² above the band gap of 0.61 eV, of which a film 500 nm thick on a mirror, with no reflection at its front, absorbs 58.1. With only the radiative loss of a perfect absorber with that gap, a film's efficiency would be 18.0%.", "Without the coupling, by the same functional and shift, absorption would reach 1 per μm at 1.39 eV, which is 0.08 eV above its band gap of 1.31 eV; at 589 nm the absorption would be 5.4 per μm and the index 2.92; a film's efficiency would be 30.8%.", "HSE06's own gap with the coupling is 0.50 eV, where this spectrum takes 0.61."]}, "run_times": {"this_property": ["r²SCAN single point, 2 runs (5 atoms): 10 s (75 k-points) and 19 s (243 k-points) on 4 vCPUs (Intel Xeon).", "r²SCAN single point with band energies, 2 runs (5 atoms, 75 k-points): 11 s (bands at 3 k-points) and 23 s (bands at 38 k-points) on 4 vCPUs (Intel Xeon).", "HSE06 single point with band energies (5 atoms, 147 k-points, bands at 2 k-points): 61 s on 16 vCPUs (Intel Xeon).", "r²SCAN+SOC single point with band energies (5 atoms, 75 k-points, with a search for the band edges over many further k-points): 63 s on 16 vCPUs (Intel Xeon).", "r²SCAN+SOC ground state and band symmetries (5 atoms, 6×6×6 k-mesh): 23 s on 16 vCPUs (AMD EPYC).", "r²SCAN+SOC single point with independent-particle optics (5 atoms, 147 k-points, 9,408-point k-mesh for the optics, 64 empty bands): 51 min on 16 vCPUs (AMD EPYC).", "r²SCAN single point with independent-particle optics (5 atoms, 147 k-points, 9,408-point k-mesh for the optics, 32 empty bands): 4.6 min on 16 vCPUs (Intel Xeon).", "r²SCAN single point with independent-particle optics (5 atoms, 100 k-points, 32 empty bands, k·p interpolation between the k-points): 3.3 min on 4 vCPUs (Intel Xeon).", "Together these used 16 vCPU-hours."]}}